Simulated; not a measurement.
{"formula": "PdPt4Cu4", "space_group": "I4/mmm", "property": "optical response and colour of a metal", "method": {"name": "r²SCAN", "program": "dft", "known_error": "In our tests on 21 metals, its reflectance near 633 nm missed the measured one by 4 percentage points in the median, but by 19 to 28 in copper, TiN and AuAl₂, and in an earlier test by 38 in VN."}, "notes": ["The spectrum is that of independent particles, without local fields or spin–orbit coupling. The free electrons' damping isn't calculated, but taken as 0.1 eV. The transitions between bands are smeared by 0.1 eV, and their lifetimes, which would smooth peaks and dips, are left out.", "A reflectance is a flat surface's at normal incidence, and the colour is that of its mirror reflection in daylight. They and ε are means over polarisations. The film is free-standing and has that mean ε, and the sunlight is AM1.5G. The sphere is far smaller than the wavelength, and a value for a range is a mean over photon energy.", "r²SCAN puts the filled d bands of Cu too high, so any transitions from them begin too low, in a true metal by some tenths of an eV.", "The lowest plasmon is taken as the first energy at which ε₁ rises through zero with an ε₂ under 2, or under 5 if that zero is sharp."], "values": {"unscreened_plasma_energy_of_free_electrons_eV": 5.54, "least_unscreened_plasma_energy_over_polarisations_eV": 5.29, "polarisation_of_plasmon_and_onset": "along c", "lowest_plasmon_eV": null, "interband_onset_eV": null, "reflectance_percent": {"450 nm": 58, "550 nm": 63, "633 nm": 71, "650 nm": 72}, "permittivity_at_633_nm": {"ε1": -15, "ε2": 17}, "interband_ε2": {"0.5 eV": 115, "0.75 eV": 63, "1 eV": 51, "1.25 eV": 35, "1.5 eV": 28, "2 eV": 16, "3 eV": 12, "5 eV": 5.0}, "plasmonic_quality_−ε1/ε2_at_633_nm": 0.87, "colour_CIELAB": {"L*": 84, "a*": 3, "b*": 6, "C*": 7}, "sunlight_absorbed_by_an_opaque_piece_percent": 29, "daylight_through_a_10_nm_film_percent": 26, "width_of_hyperbolic_range_eV": 0.0, "absorption_of_a_small_sphere_in_water_um2_per_um3": {"400 to 700 nm": 17, "700 to 1350 nm": 3.2}, "mean_interband_ε2_from_800_to_2500_nm": 53}, "structure": {"cell": {"a": 8.001, "c": 3.862}, "sites": [["Pd", "2a", 0, 0, 0], ["Pt", "8h", 0.3299, 0.3299, 0], ["Cu", "8i", 0.3402, 0, 0]], "relaxed_in": "r²SCAN", "starting_structure": "a calculated one from the Alexandria database"}, "ground_state": {"method": "r²SCAN", "program": "dft", "energy_above_hull_meV_per_atom": 54, "magnetic_order": "none"}, "notes_on_the_results": {"notes": ["The free electrons' plasma energy is 5.54 eV (5.3 across c and 6.0 along c). The plasmon is given for light polarised along c, where the crystal conducts best. That polarisation's ε₁ first rises through zero at 6.08 eV, but with an ε₂ of 4.2 that is too damped to count as a plasmon. With such a loss a zero counts only if its width is under a fifth of its energy, and this one's width is 3.28 eV. That polarisation has no plasmon up to 24 eV.", "For light polarised along c, the ε₂ of the transitions between bands is already over 1 at 0.3 eV, the lowest energy that is looked at, so no onset is given.", "At 633 nm, depending on the polarisation, it reflects 69% across c and 75% along c, a contrast of 5 points by the unrounded values.", "The absorption of a small sphere of it in water has no strong, clear peak between 0.5 and 5 eV, but rises to 94 μm² per μm³ by 5 eV. The sphere's plasmon needs ε₁ near −3.5 and a small ε₂.", "From 6.08 eV to 6.44 eV, ε₁ is negative for one polarisation and positive for another, and that is the widest of several such stretches. But to count as hyperbolic it has to be larger in size than ε₂ in both, and no such range is 0.05 eV wide. Within that stretch it comes nearest at 6.24 eV, where ε is −1.0 + 5.0i across c and 0.32 + 4.5i along c."]}, "run_times": {"this_property": ["r²SCAN single point with independent-particle optics (9 atoms, 648 k-points, 150 bands, k·p interpolation between the k-points): 2.0 min on 4 vCPUs (Intel Xeon)."]}}